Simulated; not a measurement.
{"material": "amorphous B₀.₆Ga₀.₄O₁.₅ on InAs", "family": "amorphous insulators on silicon, germanium and other cubic channels", "design": {"channel": "InAs", "host": "B", "guest": "Ga", "share": 0.4, "nitrogen": 0}, "what": "one periodic stack of amorphous B₀.₆Ga₀.₄O₁.₅ and InAs(001), with two interfaces", "formula": "Ga31In48As40B47O129", "method": "A stack is periodic, with two abrupt interfaces on InAs(001), and has no native oxide, interlayer, hydrogen or fixed charge. Both of the channel's faces end in In. The insulator has just enough extra anions to take the electrons of the faces' cut bonds. The insulator was melted and quenched between the faces by the learned potential PET-MAD, with every mass set to 25 u, under restraints that keep the channel whole, its back bonds free of anions, the anions apart and the film unpolarised. Then r²SCAN relaxed it for up to about eight steps at one k-point, with the channel's inner planes held, and lined up the two sides by the potentials at their atoms. The insulator's edges are medians over 6 cells of the glass alone, which PET-MAD quenched and r²SCAN relaxed. They are from PBE0 with 1/ε∞ of exact exchange, in one snapshot of PET-MAD's zero-point and 300 K vibrations. The channel's edges are HSE06's at r²SCAN's lattice, with the valence edge raised as spin–orbit coupling raises r²SCAN's. The code is our DFT code, but for the channel's lattice and spin–orbit shift and the glass's ε∞, which are VASP's.", "check_against_measurements": {"summary": "This method failed its check, against internal photoemission from one group on 12 channels and photoemission from seven groups on silicon. Between channels, a change in the insulator's conduction edge over the channel's valence edge was 0.68 eV off (root mean square), where 0.5 was allowed and predicting no change gives 0.70. A change of insulator was 0.69 eV off for electrons, against 0.64, and 0.87 for holes, against 0.92. Without silica, both were about twice as far off as predicting no change. Against internal photoemission, the conduction edges of insulators other than silica lay 0.5 eV too low on silicon, on average, and 0.5 eV too high on germanium. Barriers for holes were 0.7 eV too high on average, and Al₂O₃'s and HfO₂'s on silicon 0.9 to 2.3 eV too high. Nine of the alloy channels weren't compared, SiGe among them. The channel's gap, which the barrier for electrons subtracts, is unchecked, as are the density, the permittivity and the bonds.", "properties": {}}, "caveats": ["The potential feels no long-range field, and it sets where the ions near the interface end up, and so the interface's dipole. Melting eight pairs again in r²SCAN moved their mean barriers by up to 0.7 eV, and the standard errors leave that out.", "A stack has a gap if r²SCAN gives it over 0.3 eV at its one k-point. The others are averaged in, and the mean is unsound if they are the majority.", "By our own rule, a cell is partly crystallised if its cations' strongest Bragg peak is over half a perfect crystal's. Glassy ones have 0.15 to 0.4 of it, and some lie between.", "The hybrid's gaps of these glasses can miss those of real films by about 2 eV either way. Silica's is 9.9 eV against a measured 8.9 (Afanas'ev and Stesmans, 2000)."], "this_stack": {"electron_barrier_ev": 3.37, "hole_barrier_ev": 3.741, "r2scan_gap_at_one_k_point_ev": 1.235}, "mean_of_all_stacks": {"electron_barrier_ev": 3.417, "hole_barrier_ev": 3.695, "percent_with_a_gap": 100.0}, "partly_crystallised": false, "strongest_bragg_peak_of_the_cations": 0.143, "mean_atom_of_the_channel_faces": {"bonds_to_insulator_anions": 2.5, "bonds_to_insulator_cations": 0.125, "bonds_along_the_face": 0.0, "share_with_under_four_bonds": 0.0}, "largest_force_left_ev_angstrom": 0.194, "quench_ps": 13.8, "structure_from_learned_potential": {"lattice_angstrom": [[12.219, 0.0, 0.0], [0.0, 12.219, 0.0], [0.0, 0.0, 36.783]], "sites_fractional": [["In", 0.0097, 0.9884, 0.4066], ["In", 0.2455, 0.2332, 0.4093], ["In", 0.0269, 0.5243, 0.401], ["In", 0.2653, 0.7113, 0.4407], ["In", 0.5377, 0.0247, 0.4026], ["In", 0.7671, 0.2674, 0.4117], ["In", 0.4341, 0.4716, 0.4129], ["In", 0.7823, 0.7726, 0.4158], ["As", 0.1335, 0.3698, 0.3671], ["As", 0.3837, 0.1286, 0.3681], ["As", 0.1455, 0.8551, 0.3751], ["As", 0.3565, 0.6341, 0.3745], ["As", 0.6201, 0.3895, 0.3771], ["As", 0.879, 0.1273, 0.3723], ["As", 0.6384, 0.8668, 0.3723], ["As", 0.8822, 0.6436, 0.3696], ["In", 0.9995, 0.2502, 0.3301], ["In", 0.2471, 0.9942, 0.3321], ["In", 0.013, 0.7631, 0.3297], ["In", 0.2533, 0.5037, 0.3296], ["In", 0.5107, 0.2612, 0.3309], ["In", 0.7546, 0.0034, 0.3308], ["In", 0.4959, 0.7452, 0.3326], ["In", 0.7513, 0.5059, 0.3329], ["As", 0.125, 0.125, 0.2907], ["As", 0.375, 0.375, 0.2907], ["As", 0.125, 0.625, 0.2907], ["As", 0.375, 0.875, 0.2907], ["As", 0.625, 0.125, 0.2907], ["As", 0.875, 0.375, 0.2907], ["As", 0.625, 0.625, 0.2907], ["As", 0.875, 0.875, 0.2907], ["In", 0.0, 0.0, 0.2491], ["In", 0.25, 0.25, 0.2491], ["In", 0.0, 0.5, 0.2491], ["In", 0.25, 0.75, 0.2491], ["In", 0.5, 0.0, 0.2491], ["In", 0.75, 0.25, 0.2491], ["In", 0.5, 0.5, 0.2491], ["In", 0.75, 0.75, 0.2491], ["As", 0.125, 0.375, 0.2076], ["As", 0.375, 0.125, 0.2076], ["As", 0.125, 0.875, 0.2076], ["As", 0.375, 0.625, 0.2076], ["As", 0.625, 0.375, 0.2076], ["As", 0.875, 0.125, 0.2076], ["As", 0.625, 0.875, 0.2076], ["As", 0.875, 0.625, 0.2076], ["In", 0.0, 0.25, 0.1661], ["In", 0.25, 0.0, 0.1661], ["In", 0.0, 0.75, 0.1661], ["In", 0.25, 0.5, 0.1661], ["In", 0.5, 0.25, 0.1661], ["In", 0.75, 0.0, 0.1661], ["In", 0.5, 0.75, 0.1661], ["In", 0.75, 0.5, 0.1661], ["As", 0.125, 0.125, 0.1246], ["As", 0.375, 0.375, 0.1246], ["As", 0.125, 0.625, 0.1246], ["As", 0.375, 0.875, 0.1246], ["As", 0.625, 0.125, 0.1246], ["As", 0.875, 0.375, 0.1246], ["As", 0.625, 0.625, 0.1246], ["As", 0.875, 0.875, 0.1246], ["In", 0.0027, 0.9982, 0.0843], ["In", 0.253, 0.2509, 0.0818], ["In", 0.0013, 0.4986, 0.0833], ["In", 0.2552, 0.748, 0.085], ["In", 0.5043, 0.9968, 0.0836], ["In", 0.7442, 0.2558, 0.0829], ["In", 0.4955, 0.5031, 0.0812], ["In", 0.744, 0.7537, 0.0839], ["As", 0.1416, 0.3971, 0.04], ["As", 0.3668, 0.1059, 0.0443], ["As", 0.1174, 0.858, 0.0461], ["As", 0.3752, 0.6412, 0.0385], ["As", 0.607, 0.3639, 0.0393], ["As", 0.8909, 0.1414, 0.0454], ["As", 0.6301, 0.8801, 0.039], ["As", 0.8576, 0.6143, 0.0459], ["In", 0.017, 0.2642, 0.0039], ["In", 0.2134, 0.9975, 0.004], ["In", 0.9839, 0.7332, 0.0061], ["In", 0.2292, 0.5495, 0.9941], ["In", 0.4791, 0.2271, 0.9998], ["In", 0.7727, 0.011, 0.0061], ["In", 0.4801, 0.7883, 0.9951], ["In", 0.7425, 0.487, 0.0026], ["B", 0.9478, 0.1595, 0.6371], ["O", 0.9236, 0.4876, 0.9243], ["O", 0.9462, 0.9132, 0.8946], ["O", 0.4986, 0.6223, 0.846], ["Ga", 0.4995, 0.5675, 0.7981], ["O", 0.33, 0.2702, 0.9737], ["Ga", 0.8054, 0.9874, 0.6153], ["B", 0.2706, 0.7078, 0.5216], ["O", 0.8125, 0.6166, 0.7683], ["O", 0.8772, 0.9046, 0.4349], ["O", 0.7137, 0.1338, 0.9223], ["B", 0.2719, 0.5054, 0.5341], ["Ga", 0.7814, 0.7364, 0.7445], ["O", 0.2852, 0.0646, 0.7703], ["B", 0.5653, 0.3479, 0.4812], ["O", 0.9868, 0.1252, 0.9026], ["B", 0.4158, 0.6448, 0.7307], ["O", 0.9138, 0.4045, 0.42], ["O", 0.498, 0.6187, 0.7537], ["O", 0.1711, 0.291, 0.8761], ["O", 0.3731, 0.7396, 0.5273], ["O", 0.4032, 0.4519, 0.7989], ["O", 0.9621, 0.7888, 0.8231], ["O", 0.0614, 0.8781, 0.5538], ["O", 0.7928, 0.8893, 0.8164], ["B", 0.0458, 0.622, 0.5626], ["O", 0.3947, 0.5836, 0.7002], ["B", 0.4173, 0.5064, 0.4834], ["O", 0.2936, 0.372, 0.4388], ["Ga", 0.0445, 0.2607, 0.9051], ["O", 0.2024, 0.7628, 0.4955], ["O", 0.9694, 0.2149, 0.6056], ["B", 0.5446, 0.4278, 0.586], ["B", 0.3953, 0.6159, 0.9339], ["O", 0.7865, 0.5971, 0.5733], ["Ga", 0.4235, 0.8626, 0.5505], ["O", 0.839, 0.5601, 0.8494], ["O", 0.4263, 0.9499, 0.7491], ["O", 0.0687, 0.9252, 0.7675], ["Ga", 0.8577, 0.4096, 0.8623], ["O", 0.166, 0.1616, 0.9889], ["O", 0.6392, 0.0212, 0.7676], ["B", 0.8841, 0.8399, 0.8045], ["O", 0.3366, 0.8979, 0.9793], ["O", 0.8972, 0.7177, 0.9551], ["B", 0.5525, 0.6882, 0.6233], ["O", 0.874, 0.3984, 0.9821], ["Ga", 0.1049, 0.8856, 0.5017], ["B", 0.9057, 0.3246, 0.786], ["Ga", 0.3954, 0.9723, 0.479], ["B", 0.2542, 0.0346, 0.537], ["O", 0.5408, 0.1978, 0.9462], ["B", 0.4916, 0.799, 0.4733], ["Ga", 0.0231, 0.4153, 0.5233], ["O", 0.0552, 0.6851, 0.8929], ["O", 0.636, 0.1624, 0.43], ["O", 0.87, 0.2702, 0.461], ["O", 0.1872, 0.4372, 0.5151], ["O", 0.9845, 0.8832, 0.7103], ["B", 0.1448, 0.0732, 0.8473], ["B", 0.2783, 0.7696, 0.7124], ["O", 0.0803, 0.6161, 0.9756], ["O", 0.8551, 0.2591, 0.7611], ["Ga", 0.0704, 0.8268, 0.6034], ["Ga", 0.5079, 0.9274, 0.6449], ["O", 0.0069, 0.5611, 0.5381], ["B", 0.3766, 0.3615, 0.5636], ["O", 0.5691, 0.2583, 0.8765], ["O", 0.121, 0.1443, 0.8241], ["O", 0.6529, 0.5988, 0.5072], ["O", 0.8217, 0.7182, 0.8864], ["O", 0.7243, 0.9068, 0.9168], ["O", 0.2398, 0.098, 0.5674], ["B", 0.2402, 0.2079, 0.5728], ["O", 0.375, 0.4874, 0.5156], ["O", 0.8376, 0.008, 0.4868], ["O", 0.498, 0.4465, 0.6184], ["O", 0.5044, 0.4414, 0.4699], ["O", 0.6486, 0.7275, 0.9534], ["O", 0.6682, 0.3598, 0.4923], ["O", 0.0132, 0.2959, 0.5507], ["B", 0.9047, 0.1575, 0.7553], ["B", 0.2398, 0.2149, 0.9656], ["O", 0.0124, 0.3277, 0.9483], ["B", 0.1854, 0.037, 0.447], ["Ga", 0.7769, 0.7725, 0.9325], ["O", 0.0145, 0.3213, 0.7899], ["O", 0.7318, 0.9513, 0.574], ["O", 0.2304, 0.6134, 0.5371], ["Ga", 0.4518, 0.1408, 0.9089], ["O", 0.0708, 0.6803, 0.5895], ["B", 0.0392, 0.1195, 0.6982], ["B", 0.5783, 0.0853, 0.7906], ["Ga", 0.9626, 0.7782, 0.8718], ["O", 0.6516, 0.803, 0.7333], ["O", 0.506, 0.0599, 0.4579], ["B", 0.3939, 0.0375, 0.7688], ["O", 0.3053, 0.5649, 0.9448], ["O", 0.9836, 0.3366, 0.8654], ["O", 0.5533, 0.8671, 0.5727], ["O", 0.4545, 0.6684, 0.6079], ["O", 0.9342, 0.0298, 0.5425], ["O", 0.2017, 0.2114, 0.9293], ["B", 0.6579, 0.6697, 0.479], ["O", 0.6316, 0.5188, 0.817], ["Ga", 0.9994, 0.6211, 0.9323], ["Ga", 0.7583, 0.5246, 0.5307], ["O", 0.8786, 0.0723, 0.7766], ["O", 0.664, 0.1277, 0.9865], ["Ga", 0.7757, 0.5268, 0.8023], ["O", 0.0235, 0.1638, 0.665], ["B", 0.6262, 0.9416, 0.5854], ["Ga", 0.6771, 0.8154, 0.6801], ["O", 0.7943, 0.1554, 0.5262], ["O", 0.4888, 0.3675, 0.5605], ["B", 0.8935, 0.9189, 0.4729], ["B", 0.7751, 0.6285, 0.8711], ["O", 0.1233, 0.9438, 0.4517], ["O", 0.4679, 0.1021, 0.7886], ["O", 0.5598, 0.7146, 0.4654], ["Ga", 0.6569, 0.1402, 0.8705], ["B", 0.9313, 0.41, 0.9509], ["O", 0.1295, 0.1202, 0.4282], ["B", 0.9763, 0.9484, 0.5626], ["B", 0.3097, 0.6095, 0.6764], ["O", 0.1274, 0.0444, 0.7006], ["B", 0.595, 0.5435, 0.8563], ["B", 0.9417, 0.3541, 0.4511], ["O", 0.1703, 0.0156, 0.5148], ["O", 0.6524, 0.5306, 0.9581], ["O", 0.2227, 0.8667, 0.7142], ["O", 0.5248, 0.7975, 0.8741], ["O", 0.2937, 0.0503, 0.452], ["Ga", 0.7752, 0.038, 0.8101], ["Ga", 0.8323, 0.0273, 0.9068], ["O", 0.3512, 0.2207, 0.8849], ["B", 0.6017, 0.6259, 0.9549], ["O", 0.8574, 0.4183, 0.5191], ["O", 0.5618, 0.7735, 0.6488], ["O", 0.1443, 0.5753, 0.4402], ["B", 0.2922, 0.9052, 0.6182], ["B", 0.2519, 0.2421, 0.8964], ["O", 0.5101, 0.8797, 0.4981], ["O", 0.485, 0.6349, 0.9581], ["B", 0.9865, 0.8846, 0.7476], ["B", 0.6209, 0.3568, 0.8771], ["O", 0.3532, 0.7373, 0.7376], ["B", 0.4763, 0.7001, 0.8748], ["O", 0.6485, 0.6319, 0.6177], ["Ga", 0.3812, 0.538, 0.6117], ["O", 0.7534, 0.6898, 0.4616], ["Ga", 0.0971, 0.3007, 0.8296], ["O", 0.0689, 0.9584, 0.9585], ["B", 0.31, 0.4158, 0.8065], ["Ga", 0.1874, 0.4489, 0.4645], ["O", 0.3095, 0.8688, 0.5846], ["O", 0.5175, 0.2475, 0.4754], ["O", 0.1669, 0.0032, 0.872], ["B", 0.5567, 0.1599, 0.4566], ["O", 0.9617, 0.8531, 0.4909], ["O", 0.8801, 0.0251, 0.9566], ["O", 0.8026, 0.719, 0.695], ["O", 0.3984, 0.825, 0.4512], ["O", 0.5427, 0.0406, 0.8843], ["O", 0.2149, 0.3835, 0.8117], ["O", 0.3289, 0.2638, 0.5589], ["O", 0.8393, 0.392, 0.8083], ["O", 0.2516, 0.7052, 0.6834], ["O", 0.0332, 0.7943, 0.6522], ["O", 0.1581, 0.2568, 0.5916], ["O", 0.8551, 0.1015, 0.6412], ["O", 0.3102, 0.4568, 0.5721], ["Ga", 0.1856, 0.9891, 0.7455], ["O", 0.7335, 0.3562, 0.88], ["B", 0.6458, 0.1517, 0.9511], ["O", 0.6457, 0.1275, 0.8171], ["O", 0.405, 0.6592, 0.8997], ["Ga", 0.5761, 0.9051, 0.9039], ["B", 0.0475, 0.2554, 0.583], ["Ga", 0.1223, 0.8999, 0.6768], ["O", 0.3721, 0.5743, 0.4582], ["O", 0.0346, 0.3822, 0.4714], ["O", 0.3589, 0.9945, 0.5278], ["B", 0.3969, 0.9517, 0.9528], ["O", 0.2834, 0.5491, 0.6476], ["O", 0.6011, 0.0025, 0.6162], ["O", 0.3626, 0.9352, 0.6449], ["O", 0.364, 0.0445, 0.9369], ["O", 0.1796, 0.9091, 0.6288], ["O", 0.9825, 0.1447, 0.7285], ["B", 0.9606, 0.9591, 0.9712], ["Ga", 0.5673, 0.9296, 0.7366], ["O", 0.9462, 0.9293, 0.5982], ["O", 0.6453, 0.4735, 0.5761], ["Ga", 0.7951, 0.2862, 0.5058], ["Ga", 0.9026, 0.8088, 0.6738], ["B", 0.6937, 0.571, 0.5909], ["O", 0.7915, 0.0769, 0.8606], ["O", 0.789, 0.8798, 0.6516], ["O", 0.5854, 0.9442, 0.6877], ["O", 0.558, 0.4491, 0.8734], ["Ga", 0.0619, 0.9986, 0.9097], ["O", 0.924, 0.8996, 0.9999], ["O", 0.8952, 0.8341, 0.7646], ["B", 0.8529, 0.0634, 0.5192], ["O", 0.4961, 0.8984, 0.947], ["O", 0.6691, 0.6091, 0.8767]]}, "structure_after_r2scan": {"lattice_angstrom": [[12.219, 0.0, 0.0], [0.0, 12.219, 0.0], [0.0, 0.0, 36.783]], "sites_fractional": [["In", 0.015, 0.9828, 0.4088], ["In", 0.2402, 0.2271, 0.41], ["In", 0.0229, 0.5116, 0.403], ["In", 0.2334, 0.7239, 0.4334], ["In", 0.5375, 0.0258, 0.4118], ["In", 0.7724, 0.2656, 0.4145], ["In", 0.4373, 0.4673, 0.4163], ["In", 0.7762, 0.7793, 0.4159], ["As", 0.1316, 0.3642, 0.3672], ["As", 0.3865, 0.1228, 0.3718], ["As", 0.1419, 0.8501, 0.3738], ["As", 0.3593, 0.626, 0.3757], ["As", 0.6207, 0.385, 0.3796], ["As", 0.8817, 0.1236, 0.3748], ["As", 0.6304, 0.8731, 0.3741], ["As", 0.8793, 0.6385, 0.3729], ["In", 0.9952, 0.2462, 0.3304], ["In", 0.2501, 0.9949, 0.333], ["In", 0.0049, 0.7545, 0.3301], ["In", 0.2538, 0.5019, 0.3305], ["In", 0.5078, 0.2578, 0.3327], ["In", 0.753, 0.0034, 0.3324], ["In", 0.4934, 0.7429, 0.334], ["In", 0.7484, 0.5035, 0.3343], ["As", 0.125, 0.125, 0.2907], ["As", 0.375, 0.375, 0.2907], ["As", 0.125, 0.625, 0.2907], ["As", 0.375, 0.875, 0.2907], ["As", 0.625, 0.125, 0.2907], ["As", 0.875, 0.375, 0.2907], ["As", 0.625, 0.625, 0.2907], ["As", 0.875, 0.875, 0.2907], ["In", 0.0, 0.0, 0.2491], ["In", 0.25, 0.25, 0.2491], ["In", 0.0, 0.5, 0.2491], ["In", 0.25, 0.75, 0.2491], ["In", 0.5, 0.0, 0.2491], ["In", 0.75, 0.25, 0.2491], ["In", 0.5, 0.5, 0.2491], ["In", 0.75, 0.75, 0.2491], ["As", 0.125, 0.375, 0.2076], ["As", 0.375, 0.125, 0.2076], ["As", 0.125, 0.875, 0.2076], ["As", 0.375, 0.625, 0.2076], ["As", 0.625, 0.375, 0.2076], ["As", 0.875, 0.125, 0.2076], ["As", 0.625, 0.875, 0.2076], ["As", 0.875, 0.625, 0.2076], ["In", 0.0, 0.25, 0.1661], ["In", 0.25, 0.0, 0.1661], ["In", 0.0, 0.75, 0.1661], ["In", 0.25, 0.5, 0.1661], ["In", 0.5, 0.25, 0.1661], ["In", 0.75, 0.0, 0.1661], ["In", 0.5, 0.75, 0.1661], ["In", 0.75, 0.5, 0.1661], ["As", 0.125, 0.125, 0.1246], ["As", 0.375, 0.375, 0.1246], ["As", 0.125, 0.625, 0.1246], ["As", 0.375, 0.875, 0.1246], ["As", 0.625, 0.125, 0.1246], ["As", 0.875, 0.375, 0.1246], ["As", 0.625, 0.625, 0.1246], ["As", 0.875, 0.875, 0.1246], ["In", 0.0002, 0.9984, 0.0839], ["In", 0.2498, 0.2549, 0.0825], ["In", 0.0025, 0.4974, 0.0833], ["In", 0.2572, 0.7471, 0.0834], ["In", 0.5046, 0.9963, 0.084], ["In", 0.7409, 0.2572, 0.0824], ["In", 0.4954, 0.5029, 0.0801], ["In", 0.743, 0.7551, 0.0843], ["As", 0.1372, 0.3921, 0.0389], ["As", 0.3709, 0.1149, 0.0461], ["As", 0.1156, 0.8586, 0.0461], ["As", 0.3762, 0.6382, 0.0356], ["As", 0.6019, 0.3612, 0.0374], ["As", 0.8807, 0.1354, 0.0451], ["As", 0.6273, 0.879, 0.0392], ["As", 0.8591, 0.6165, 0.0476], ["In", 0.0104, 0.2527, 0.0052], ["In", 0.2255, 0.9996, 0.0098], ["In", 0.976, 0.7398, 0.0061], ["In", 0.2178, 0.5485, 0.9939], ["In", 0.4683, 0.2265, 0.9956], ["In", 0.7622, 0.0091, 0.0042], ["In", 0.4883, 0.784, 0.9937], ["In", 0.7497, 0.4834, 0.0058], ["B", 0.9391, 0.1531, 0.6361], ["O", 0.9277, 0.4783, 0.9299], ["O", 0.9112, 0.8888, 0.8855], ["O", 0.4513, 0.5983, 0.8541], ["Ga", 0.4458, 0.553, 0.8053], ["O", 0.3165, 0.257, 0.9692], ["Ga", 0.7912, 0.9797, 0.6146], ["B", 0.2507, 0.711, 0.5239], ["O", 0.7461, 0.5838, 0.7624], ["O", 0.8733, 0.9118, 0.4355], ["O", 0.6881, 0.1116, 0.9172], ["B", 0.2811, 0.5025, 0.5369], ["Ga", 0.7315, 0.7085, 0.7395], ["O", 0.2389, 0.0213, 0.7769], ["B", 0.5766, 0.3642, 0.4919], ["O", 0.948, 0.0958, 0.8986], ["B", 0.3607, 0.6305, 0.7373], ["O", 0.9113, 0.3941, 0.4225], ["O", 0.4406, 0.6086, 0.7617], ["O", 0.1248, 0.2477, 0.8733], ["O", 0.3466, 0.7588, 0.5279], ["O", 0.3509, 0.4364, 0.807], ["O", 0.9047, 0.7353, 0.8202], ["O", 0.0516, 0.8812, 0.5554], ["O", 0.7551, 0.8629, 0.8158], ["B", 0.1138, 0.6131, 0.5639], ["O", 0.3556, 0.5761, 0.7048], ["B", 0.4226, 0.5132, 0.49], ["O", 0.2999, 0.3638, 0.4376], ["Ga", 0.9995, 0.2331, 0.9034], ["O", 0.172, 0.7425, 0.4994], ["O", 0.9566, 0.2098, 0.6045], ["B", 0.531, 0.4345, 0.5908], ["B", 0.3946, 0.5864, 0.9375], ["O", 0.7644, 0.6091, 0.5732], ["Ga", 0.397, 0.8484, 0.5633], ["O", 0.7907, 0.5307, 0.8485], ["O", 0.382, 0.9281, 0.7462], ["O", 0.0093, 0.9033, 0.77], ["Ga", 0.8103, 0.3762, 0.8552], ["O", 0.1576, 0.1505, 0.9901], ["O", 0.5909, 0.9775, 0.7737], ["B", 0.836, 0.8019, 0.8026], ["O", 0.3402, 0.896, 0.9839], ["O", 0.8762, 0.7164, 0.9563], ["B", 0.5232, 0.7008, 0.6193], ["O", 0.8887, 0.3976, 0.9896], ["Ga", 0.0983, 0.8793, 0.5036], ["B", 0.8521, 0.3002, 0.783], ["Ga", 0.4094, 0.9738, 0.4866], ["B", 0.2539, 0.0254, 0.5397], ["O", 0.5221, 0.1835, 0.9429], ["B", 0.4764, 0.7808, 0.4631], ["Ga", 0.022, 0.4182, 0.5268], ["O", 0.029, 0.6748, 0.8922], ["O", 0.6407, 0.1642, 0.4341], ["O", 0.8577, 0.282, 0.4683], ["O", 0.2104, 0.4408, 0.5136], ["O", 0.9363, 0.868, 0.7102], ["B", 0.1019, 0.0495, 0.8406], ["B", 0.225, 0.7513, 0.7167], ["O", 0.0739, 0.6272, 0.9756], ["O", 0.8004, 0.231, 0.7602], ["Ga", 0.0516, 0.8156, 0.604], ["Ga", 0.4659, 0.9369, 0.6485], ["O", 0.0404, 0.5417, 0.5527], ["B", 0.3684, 0.3509, 0.5699], ["O", 0.5249, 0.2327, 0.8742], ["O", 0.0656, 0.1164, 0.8176], ["O", 0.6454, 0.6039, 0.5068], ["O", 0.7923, 0.6798, 0.89], ["O", 0.6966, 0.8792, 0.912], ["O", 0.2279, 0.0875, 0.5697], ["B", 0.2309, 0.1966, 0.5766], ["O", 0.3912, 0.5216, 0.5246], ["O", 0.8259, 0.0144, 0.4877], ["O", 0.4821, 0.4607, 0.6222], ["O", 0.5088, 0.4471, 0.4778], ["O", 0.6174, 0.7046, 0.9568], ["O", 0.6702, 0.3822, 0.5103], ["O", 0.0138, 0.2855, 0.5488], ["B", 0.851, 0.133, 0.75], ["B", 0.2242, 0.2017, 0.9638], ["O", 0.9777, 0.2958, 0.9476], ["B", 0.1999, 0.0135, 0.4489], ["Ga", 0.7478, 0.752, 0.9337], ["O", 0.9601, 0.2996, 0.7886], ["O", 0.6968, 0.9694, 0.5779], ["O", 0.2259, 0.6129, 0.546], ["Ga", 0.4251, 0.13, 0.9056], ["O", 0.1067, 0.6866, 0.5901], ["B", 0.0041, 0.1107, 0.6981], ["B", 0.5321, 0.0557, 0.7929], ["Ga", 0.9239, 0.7467, 0.8688], ["O", 0.6041, 0.7807, 0.7283], ["O", 0.5067, 0.0793, 0.4667], ["B", 0.3484, 0.0037, 0.7707], ["O", 0.2962, 0.5461, 0.9453], ["O", 0.9384, 0.3117, 0.8638], ["O", 0.5412, 0.8607, 0.5671], ["O", 0.4295, 0.6767, 0.6009], ["O", 0.9164, 0.0266, 0.545], ["O", 0.1738, 0.197, 0.9295], ["B", 0.645, 0.6687, 0.4772], ["O", 0.5822, 0.5041, 0.8206], ["Ga", 0.9829, 0.619, 0.9345], ["Ga", 0.7411, 0.5229, 0.5324], ["O", 0.8226, 0.0401, 0.7671], ["O", 0.6532, 0.1234, 0.9826], ["Ga", 0.7216, 0.5093, 0.8013], ["O", 0.0125, 0.1598, 0.6649], ["B", 0.5901, 0.9457, 0.5853], ["Ga", 0.6401, 0.8123, 0.6769], ["O", 0.7829, 0.158, 0.5291], ["O", 0.4795, 0.3617, 0.5675], ["B", 0.8847, 0.9274, 0.4736], ["B", 0.7364, 0.5979, 0.8735], ["O", 0.1372, 0.9187, 0.4524], ["O", 0.4215, 0.0683, 0.7908], ["O", 0.5418, 0.6888, 0.4606], ["Ga", 0.6252, 0.1216, 0.8664], ["B", 0.9271, 0.398, 0.9546], ["O", 0.1422, 0.0983, 0.431], ["B", 0.9582, 0.9401, 0.5627], ["B", 0.2803, 0.6048, 0.6779], ["O", 0.084, 0.0304, 0.7056], ["B", 0.552, 0.5221, 0.8607], ["B", 0.9348, 0.3591, 0.4569], ["O", 0.1774, 0.0034, 0.5149], ["O", 0.6817, 0.5216, 0.9567], ["O", 0.1663, 0.846, 0.7186], ["O", 0.4958, 0.7846, 0.8689], ["O", 0.3077, 0.0262, 0.4545], ["Ga", 0.7307, 0.009, 0.8051], ["Ga", 0.8019, 0.0014, 0.901], ["O", 0.3116, 0.194, 0.8817], ["B", 0.5972, 0.591, 0.9553], ["O", 0.8606, 0.4295, 0.5277], ["O", 0.5203, 0.7812, 0.6465], ["O", 0.1432, 0.574, 0.4388], ["B", 0.2559, 0.9115, 0.627], ["B", 0.2132, 0.2135, 0.8945], ["O", 0.5152, 0.8707, 0.481], ["O", 0.4889, 0.5576, 0.9566], ["B", 0.9325, 0.8628, 0.7475], ["B", 0.5777, 0.3304, 0.8762], ["O", 0.2852, 0.7123, 0.745], ["B", 0.4514, 0.69, 0.8791], ["O", 0.6234, 0.6522, 0.6159], ["Ga", 0.3636, 0.5442, 0.6113], ["O", 0.7399, 0.704, 0.4623], ["Ga", 0.0468, 0.2703, 0.8272], ["O", 0.0403, 0.9338, 0.9511], ["B", 0.2593, 0.3909, 0.809], ["Ga", 0.2194, 0.467, 0.4645], ["O", 0.2855, 0.8714, 0.5945], ["O", 0.547, 0.2609, 0.4828], ["O", 0.1313, 0.9832, 0.8655], ["B", 0.5694, 0.1707, 0.463], ["O", 0.954, 0.8641, 0.492], ["O", 0.8471, 0.9902, 0.9518], ["O", 0.76, 0.7048, 0.6904], ["O", 0.3778, 0.7947, 0.4458], ["O", 0.5117, 0.0234, 0.8809], ["O", 0.1672, 0.3479, 0.8086], ["O", 0.3249, 0.251, 0.5665], ["O", 0.7841, 0.3707, 0.804], ["O", 0.2171, 0.6974, 0.6844], ["O", 0.9982, 0.7821, 0.6519], ["O", 0.1467, 0.2459, 0.5941], ["O", 0.8505, 0.0886, 0.6406], ["O", 0.3005, 0.4474, 0.5738], ["Ga", 0.1311, 0.965, 0.7504], ["O", 0.6907, 0.3221, 0.8759], ["B", 0.6269, 0.137, 0.9471], ["O", 0.604, 0.1134, 0.8139], ["O", 0.4068, 0.6698, 0.912], ["Ga", 0.5496, 0.8896, 0.8993], ["B", 0.0386, 0.2479, 0.5825], ["Ga", 0.0772, 0.8893, 0.6794], ["O", 0.3557, 0.5526, 0.4629], ["O", 0.0244, 0.3952, 0.4758], ["O", 0.3621, 0.9869, 0.5346], ["B", 0.3879, 0.9444, 0.9539], ["O", 0.2665, 0.5502, 0.6471], ["O", 0.5348, 0.0031, 0.612], ["O", 0.3208, 0.9444, 0.6548], ["O", 0.3483, 0.0343, 0.9379], ["O", 0.1418, 0.912, 0.6335], ["O", 0.9272, 0.1373, 0.7227], ["B", 0.9388, 0.9415, 0.967], ["Ga", 0.5247, 0.9079, 0.7358], ["O", 0.9176, 0.907, 0.5961], ["O", 0.6274, 0.4831, 0.5795], ["Ga", 0.8022, 0.2954, 0.5157], ["Ga", 0.8645, 0.7933, 0.6714], ["B", 0.6725, 0.5852, 0.5909], ["O", 0.7562, 0.0531, 0.8546], ["O", 0.756, 0.8773, 0.651], ["O", 0.5558, 0.946, 0.6886], ["O", 0.5189, 0.4247, 0.877], ["Ga", 0.0275, 0.968, 0.9031], ["O", 0.9175, 0.9039, 0.0014], ["O", 0.8456, 0.7999, 0.7624], ["B", 0.8398, 0.0661, 0.5209], ["O", 0.4843, 0.8892, 0.9451], ["O", 0.6293, 0.5862, 0.8804]]}, "definitions": "The barrier for holes is the channel's valence edge less the insulator's, and that for electrons is the insulator's conduction edge less the channel's. By our own rule, the glass's valence edge passes over one filled level for every 20 anions, which in oxides usually puts it 0.2 to 0.7 eV under the highest, and with nitrogen can put it further. Its conduction edge passes over up to as many empty levels that are spread over fewer than ten atoms.", "run_times": ["r²SCAN and HSE06 on the channel's crystal in our DFT code (8 atoms): 52 s on 16 vCPUs (AMD EPYC).", "melt, quench and vibrations of the glass with PET-MAD, 6 runs (125 atoms): 2,158 to 3,386 s each on 4 vCPUs (AMD EPYC).", "r²SCAN relaxation of the glass in our DFT code, 6 runs (125 atoms): 205 to 811 s each on 16 vCPUs (AMD EPYC, Intel Xeon).", "levels of the glass in our DFT code, once with HSE06 and twice with dielectric-dependent PBE0, 6 runs (125 atoms): 286 to 542 s each on 16 vCPUs (AMD EPYC).", "melt and quench of the insulator on the channel with PET-MAD, 10 runs (295 atoms): 752 to 2,390 s each on 16 vCPUs (AMD EPYC, Intel Xeon).", "r²SCAN relaxation of the stack in our DFT code, 10 runs (295 atoms): 322 to 538 s each on 16 vCPUs (AMD EPYC, Intel Xeon)."]}